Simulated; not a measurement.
{"formula": "NaHP2O6", "space_group": "C2/c", "property": "Bader charges", "method": {"name": "r²SCAN, with Bader's analysis of the density", "program": "our DFT code", "known_error": "In our tests on over 100 crystals, our DFT code's and VASP's mean charges of an element differed by 0.01 e in the median, and by about 0.3 e at most, in perchlorates, where our DFT code's match a calculation with all the electrons."}, "notes": ["Sites are numbered by element in the order of the structure's list, and are given only where an element's atoms differ by 0.05 e or more.", "A Bader charge is not an oxidation state: in a salt it's usually smaller, and in an alloy it also counts how the atoms share the space.", "Our own script averages the atoms' charges, and gives any maximum of the density on a bond between two like atoms of a non-metal or metalloid to those atoms.", "The remaining notes are on the crystal's structure and ground state.", "The gap in r²SCAN is typically 20 to 30% too narrow, by our tests."], "values": {"mean_charges_e": {"Na": 0.91, "H": 0.68, "P": 3.87, "O": -1.56}, "charges_of_unlike_sites_e": {"O1": -1.51, "O2": -1.61, "O3": -1.55}, "mean_basin_volumes_Å3": {"Na": 9.3, "H": 1.1, "P": 3.0, "O": 18.1}}, "structure": {"cell": {"a": 11.054, "b": 11.149, "c": 4.649, "beta": 109.53}, "sites": [["Na", "4e", 0, 0.1804, 0.25], ["H", "4e", 0, 0.6691, 0.25], ["P", "8f", 0.1841, 0.419, 0.6624], ["O", "8f", 0.0847, 0.323, 0.6449], ["O", "8f", 0.1459, 0.4649, 0.3167], ["O", "8f", 0.1798, 0.1122, 0.2043]], "relaxed_in": "r²SCAN", "starting_structure": "a calculated one from the Alexandria database"}, "ground_state": {"method": "r²SCAN", "program": "our DFT code", "energy_above_hull_meV_per_atom": 35, "magnetic_order": "none"}, "notes_on_the_results": {"notes": ["The basins leave out 8% of the cell, where the density is under 0.001 electrons per bohr³."]}, "run_times": {"this_property": ["Our DFT code, r²SCAN single point with Bader charges (20 atoms, 160 k-points): 28 s on 16 vCPUs (Intel Xeon)."]}}